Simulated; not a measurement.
{"formula": "Rh7Sn3", "space_group": "C2/m", "property": "relaxed structure and formation energy", "method": {"name": "r²SCAN", "program": "dft", "known_error": "On alloys and other crystals with few anions or none in our tests, it missed measured formation enthalpies by 0.05 eV per atom and volumes by 1.5% on average. Its competing phases and elements may have used any of our builds. Put on one zero, their energies agreed within 0.13 meV per atom in nine of ten, but about one magnetic run in fifty ended in another state."}, "notes": ["A learned potential took the relaxation's first steps, and DFT finished it. No distortion of lower symmetry was looked for, except any that an order of spins or orbitals brings, so the crystal may be unstable against one.", "The values with spin–orbit coupling rest on a further run, with no atom moved. All the others leave it out.", "The hull is built from a list of measured and predicted phases of these elements, in the same method. Most of those were relaxed by a learned potential and then loosely by DFT, which in a few left the potential's cell as it was.", "In our tests the cohesive energies of 22 transition metals missed by 0.4 eV per atom on average, and a compound carries its elements' errors in proportion.", "The states at the Fermi level are averaged over about 0.1 eV.", "A label such as Rh1 counts that element's sites, in the structure's order.", "The formation energy is relative to fcc Rh and grey Sn.", "Our list of phases has no other structure of this formula, so none was compared.", "r²SCAN puts grey tin, the reference for Sn, about 0.1 eV per atom too far below white tin, the metal (against the real difference in Mehl et al., arXiv:2010.07168). So a metal's formation energy can be about 0.1 eV too high for each Sn atom, as our fit to measured intermetallics also finds, with a wide scatter. That changes its energy above the hull only where elemental Sn is a competing phase."], "values": {"formation_energy_eV_per_atom": -0.31, "energy_above_hull_meV_per_atom": 30, "cohesive_energy_eV_per_atom": 5.1, "band_gap_eV": 0.0, "states_at_fermi_level_per_eV_per_atom": 0.57, "unenhanced_sommerfeld_coefficient_mJ_per_K2_per_mol_of_atoms": 1.34, "density_g_per_cm3": 11.57, "volume_Å3_per_atom": 15.45, "magnetic_order": "none", "formation_energy_with_spin_orbit_eV_per_atom": -0.306, "band_gap_with_spin_orbit_eV": 0.0, "states_at_fermi_level_with_spin_orbit_per_eV_per_atom": 0.57, "dimensions_of_bonding": 3, "is_polar": false, "nearest_neighbours_Å": {"Rh–Sn": 2.63, "Rh–Rh": 2.75}, "neighbours": {"Rh1": "4 Sn (2 at 2.63 and 2 at 2.78 Å) and 8 Rh (4 at 2.79 and 4 at 2.87 Å) [cuboctahedron]", "Rh2": "5 Sn at 2.67 to 2.89 Å and 7 Rh at 2.79 to 2.92 Å [cuboctahedron]", "Rh3": "5 Sn (2 at 2.73, 1 at 2.82 and 2 at 2.84 Å) and 7 Rh at 2.75 to 2.87 Å [cuboctahedron]", "Rh4": "8 Rh at 2.75 to 2.83 Å and 4 Sn (2 at 2.78 and 2 at 2.80 Å) [cuboctahedron]", "Sn1": "12 Rh (6 at 2.78, 2 at 2.80 and 4 at 2.84 Å) [cuboctahedron]", "Sn2": "10 Rh at 2.63 to 2.89 Å and 2 Sn at 3.20 Å [cuboctahedron]"}, "lowest_mixture_of_other_formulas": [{"formula": "Rh2Sn", "space_group": "Pnma", "share_of_atoms": 0.6, "formation_energy_eV_per_atom": -0.373, "structure_is_from": "the Materials Project"}, {"formula": "Rh3Sn", "space_group": "I4/mmm", "share_of_atoms": 0.4, "formation_energy_eV_per_atom": -0.289, "structure_is_from": "our own calculations"}], "energy_above_that_mixture_meV_per_atom": 30}, "structure": {"cell": {"a": 14.252, "b": 4.043, "c": 5.57, "beta": 105.65}, "sites": [["Rh", "2a", 0, 0, 0], ["Rh", "4i", 0.2036, 0, 0.6193], ["Rh", "4i", 0.3939, 0, 0.1813], ["Rh", "4i", 0.4043, 0, 0.6814], ["Sn", "2c", 0, 0, 0.5], ["Sn", "4i", 0.1915, 0, 0.1293]], "relaxed_in": "r²SCAN", "before_relaxation": {"source": "a calculated one from the Alexandria database", "space_group": "C2/m", "cell": {"a": 14.384, "b": 4.087, "c": 5.618, "beta": 105.67}, "sites": [["Rh", "2a", 0, 0, 0], ["Rh", "4i", 0.2035, 0, 0.6201], ["Rh", "4i", 0.3932, 0, 0.1786], ["Rh", "4i", 0.4047, 0, 0.68], ["Sn", "2c", 0, 0, 0.5], ["Sn", "4i", 0.1916, 0, 0.1306]]}}, "notes_on_the_results": {"notes": ["The relaxed crystal is itself among the listed phases, one from Alexandria.", "No lower state came from starting with parallel or opposed spins."]}, "run_times": {"relaxation_and_ground_state": ["The learned potential PET-MAD, first guess at the structure, which DFT may not use (10 atoms): 12 s on 4 vCPUs (Intel Xeon).", "r²SCAN single point, 2 runs (10 atoms): 13 s (200 k-points, light settings) and 15 s (72 k-points, spin-polarised) on 4 vCPUs (AMD EPYC).", "r²SCAN single point, 11 runs (10 atoms): from 8 s (576 k-points) to 13 s (200 k-points, spin-polarised, light settings) on 16 vCPUs (AMD EPYC), summing to 2.0 min.", "r²SCAN relaxation (10 atoms, 240 k-points, 5 steps): 13 s on 16 vCPUs (AMD EPYC).", "r²SCAN single point with band energies (10 atoms, 315 k-points, bands at 404 k-points): 18 s on 16 vCPUs (AMD EPYC).", "r²SCAN single point with density of states (10 atoms, 144 k-points, 1,152-point k-mesh for the density of states): 11 s on 16 vCPUs (AMD EPYC).", "r²SCAN+SOC single point with density of states (10 atoms, 144 k-points, 1,152-point k-mesh for the density of states): 59 s on 16 vCPUs (AMD EPYC).", "Together these used 62 vCPU-minutes."]}}